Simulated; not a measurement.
{"formula": "LaCo2Al5", "space_group": "Immm", "property": "relaxed structure and formation energy", "method": {"name": "r²SCAN", "program": "dft", "known_error": "On alloys and other crystals with few anions or none in our tests, it missed measured formation enthalpies by 0.05 eV per atom and volumes by 1.5% on average. Its competing phases and elements may have used any of our builds. Put on one zero, their energies agreed within 0.13 meV per atom in nine of ten, but about one magnetic run in fifty ended in another state."}, "notes": ["A learned potential took the relaxation's first steps, and DFT finished it. No distortion of lower symmetry was looked for, except any that an order of spins or orbitals brings, so the crystal may be unstable against one.", "The hull is built from a list of measured and predicted phases of these elements, in the same method. Most of those were relaxed by a learned potential and then loosely by DFT, which in a few left the potential's cell as it was.", "In our tests the cohesive energies of 22 transition metals missed by 0.4 eV per atom on average, and a compound carries its elements' errors in proportion.", "The states at the Fermi level are averaged over about 0.1 eV.", "A label such as Al1 counts that element's sites, in the structure's order.", "The formation energy is relative to double hcp La, ferromagnetic fcc Co (lower in r²SCAN than its usual form) and fcc Al.", "Our list of phases has no other structure of this formula, so none was compared.", "r²SCAN puts the magnetic metals Cr, Fe and Co too low in energy beside many of their compounds, so one that has been made can seem unstable, most of all where that element is among its competing phases. In our tests, the formation energies of CoSb, Co₂P, Zr₂Co, HfCo₂, FeGe, FeSi and Cr₃Si lay about 0.1 to 0.2 eV per atom above measured ones, but those of Pt's alloys with Cr or Fe (CrPt₃, FePt, FePt₃ and Fe₃Pt) lay about as far below."], "structure": {"cell": {"a": 3.988, "b": 7.027, "c": 9.651}, "sites": [["La", "2a", 0, 0, 0], ["Co", "4j", 0.5, 0, 0.2654], ["Al", "2d", 0.5, 0, 0.5], ["Al", "8l", 0, 0.1882, 0.3351]], "relaxed_in": "r²SCAN", "before_relaxation": {"source": "a calculated one from the Alexandria database", "space_group": "Immm", "cell": {"a": 4.01, "b": 7.079, "c": 9.65}, "sites": [["La", "2a", 0, 0, 0], ["Co", "4j", 0.5, 0, 0.2634], ["Al", "2d", 0.5, 0, 0.5], ["Al", "8l", 0, 0.1885, 0.3364]]}}, "values": {"formation_energy_eV_per_atom": -0.471, "energy_above_hull_meV_per_atom": 40, "cohesive_energy_eV_per_atom": 4.39, "band_gap_eV": 0.0, "states_at_fermi_level_per_eV_per_atom": 0.53, "unenhanced_sommerfeld_coefficient_mJ_per_K2_per_mol_of_atoms": 1.24, "density_g_per_cm3": 4.81, "volume_Å3_per_atom": 16.9, "magnetic_order": "none", "dimensions_of_bonding": 3, "is_polar": false, "nearest_neighbours_Å": {"Co–Al": 2.26, "La–Co": 3.25}, "neighbours": {"La": "4 Co at 3.25 Å, 14 Al (8 at 3.36, 4 at 3.49 and 2 at 3.51 Å) and 2 La at 3.99 Å", "Co": "7 Al (1 at 2.26, 2 at 2.40 and 4 at 2.49 Å) and 2 La at 3.25 Å", "Al1": "2 Co at 2.26 Å (180° apart), 8 Al at 2.87 Å and 2 La at 3.51 Å", "Al2": "3 Co (1 at 2.40 and 2 at 2.49 Å), 6 Al at 2.64 to 3.18 Å and 3 La (2 at 3.36 and 1 at 3.49 Å)"}, "shortest_distances_of_other_pairs_Å": {"Co–Co": 3.99}, "lowest_mixture_of_other_formulas": [{"formula": "LaCoAl4", "space_group": "Pmma", "share_of_atoms": 0.75, "formation_energy_eV_per_atom": -0.503, "structure_is_from": "the Materials Project"}, {"formula": "CoAl", "space_group": "Pm-3m", "share_of_atoms": 0.25, "formation_energy_eV_per_atom": -0.537, "structure_is_from": "the Materials Project"}], "energy_above_that_mixture_meV_per_atom": 40}, "notes_on_the_results": {"notes": ["The relaxed crystal is itself among the listed phases, one built by analogy with a form of LaNi₂Al₅.", "No lower state came from starting with parallel or opposed spins."]}, "run_times": {"relaxation_and_ground_state": ["The learned potential PET-OMat, first guess at the structure, which DFT may not use (8 atoms): 7 s on 4 vCPUs (AMD EPYC).", "r²SCAN single point, 7 runs (8 atoms): from 8 s (288 k-points, light settings) to 20 s (288 k-points, spin-polarised, light settings) on 4 vCPUs (AMD EPYC), summing to 90 s.", "r²SCAN single point, 4 runs (16 atoms, 144 k-points, spin-polarised, light settings): 8 to 13 s each on 16 vCPUs (AMD EPYC), summing to 41 s.", "r²SCAN relaxation (8 atoms, 288 k-points, 5 steps): 7 s on 16 vCPUs (AMD EPYC).", "r²SCAN single point with band energies (8 atoms, 320 k-points, bands at 286 k-points): 8 s on 16 vCPUs (AMD EPYC).", "Together these used 21 vCPU-minutes."]}}